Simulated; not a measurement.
{"material": "amorphous Ta₀.₆Al₀.₄O₂.₁ on Si", "family": "amorphous insulators on silicon, germanium and other cubic channels", "design": {"channel": "Si", "host": "Ta", "guest": "Al", "share": 0.4, "nitrogen": 0}, "what": "one periodic stack of amorphous Ta₀.₆Al₀.₄O₂.₁ and Si(001), with two interfaces", "formula": "Al15Ta23O96Si88", "method": "A stack is periodic, with two abrupt interfaces on Si(001), and has no native oxide, interlayer, hydrogen or fixed charge. The insulator has just enough extra anions to take the electrons of the faces' cut bonds. The insulator was melted and quenched between the faces by the learned potential PET-MAD, with every mass set to 25 u, under restraints that keep the channel whole, its back bonds free of anions, the anions apart and the film unpolarised. Then r²SCAN relaxed it for up to about eight steps at one k-point, with the channel's inner planes held, and lined up the two sides by the potentials at their atoms. The insulator's edges are medians over 6 cells of the glass alone, which PET-MAD quenched and r²SCAN relaxed. They are from PBE0 with 1/ε∞ of exact exchange, in one snapshot of PET-MAD's zero-point and 300 K vibrations. The channel's edges are HSE06's at r²SCAN's lattice, with the valence edge raised as spin–orbit coupling raises r²SCAN's. The code is our DFT code, but for the channel's lattice and spin–orbit shift and the glass's ε∞, which are VASP's.", "check_against_measurements": {"summary": "This method failed its check, against internal photoemission from one group on 12 channels and photoemission from seven groups on silicon. Between channels, a change in the insulator's conduction edge over the channel's valence edge was 0.68 eV off (root mean square), where 0.5 was allowed and predicting no change gives 0.70. A change of insulator was 0.69 eV off for electrons, against 0.64, and 0.87 for holes, against 0.92. Without silica, both were about twice as far off as predicting no change. Against internal photoemission, the conduction edges of insulators other than silica lay 0.5 eV too low on silicon, on average, and 0.5 eV too high on germanium. Barriers for holes were 0.7 eV too high on average, and Al₂O₃'s and HfO₂'s on silicon 0.9 to 2.3 eV too high. Nine of the alloy channels weren't compared, SiGe among them. The channel's gap, which the barrier for electrons subtracts, is unchecked, as are the density, the permittivity and the bonds.", "properties": {}}, "caveats": ["The potential feels no long-range field, and it sets where the ions near the interface end up, and so the interface's dipole. Melting eight pairs again in r²SCAN moved their mean barriers by up to 0.7 eV, and the standard errors leave that out.", "A stack has a gap if r²SCAN gives it over 0.3 eV at its one k-point. The others are averaged in, and the mean is unsound if they are the majority.", "By our own rule, a cell is partly crystallised if its cations' strongest Bragg peak is over half a perfect crystal's. Glassy ones have 0.15 to 0.4 of it, and some lie between.", "The hybrid's gaps of these glasses can miss those of real films by about 2 eV either way. Silica's is 9.9 eV against a measured 8.9 (Afanas'ev and Stesmans, 2000)."], "against_photoemission": "This very pair wasn't compared. In the check's Ta₂O₅ on Si, the barrier for holes is 0.53 eV above one group's measured value. This design may miss by another amount.", "this_stack": {"electron_barrier_ev": 1.005, "hole_barrier_ev": 4.243, "r2scan_gap_at_one_k_point_ev": 0.857}, "mean_of_all_stacks": {"electron_barrier_ev": 0.922, "hole_barrier_ev": 4.327, "percent_with_a_gap": 100.0}, "partly_crystallised": false, "strongest_bragg_peak_of_the_cations": 0.29, "mean_atom_of_the_channel_faces": {"bonds_to_insulator_anions": 2.0, "bonds_to_insulator_cations": 0.0, "bonds_along_the_face": 0.0, "share_with_under_four_bonds": 0.0}, "largest_force_left_ev_angstrom": 0.042, "quench_ps": 13.8, "structure_from_learned_potential": {"lattice_angstrom": [[10.88, 0.0, 0.0], [0.0, 10.88, 0.0], [0.0, 0.0, 30.663]], "sites_fractional": [["Si", 0.9696, 0.9752, 0.4472], ["Si", 0.2618, 0.2667, 0.44], ["Si", 0.0088, 0.5222, 0.4393], ["Si", 0.2158, 0.725, 0.4444], ["Si", 0.5032, 0.0223, 0.4485], ["Si", 0.7135, 0.2252, 0.4446], ["Si", 0.4648, 0.4724, 0.4466], ["Si", 0.7676, 0.7673, 0.4397], ["Si", 0.1195, 0.3761, 0.398], ["Si", 0.3743, 0.1257, 0.3983], ["Si", 0.1179, 0.8755, 0.4012], ["Si", 0.3664, 0.6216, 0.4016], ["Si", 0.6139, 0.3731, 0.401], ["Si", 0.8663, 0.1217, 0.4024], ["Si", 0.6149, 0.8787, 0.4024], ["Si", 0.8714, 0.6281, 0.3949], ["Si", 0.9942, 0.2455, 0.3564], ["Si", 0.2469, 0.998, 0.3563], ["Si", 0.0009, 0.7523, 0.3535], ["Si", 0.2478, 0.4992, 0.3544], ["Si", 0.4981, 0.2489, 0.3539], ["Si", 0.7449, 0.9974, 0.356], ["Si", 0.4963, 0.7476, 0.3574], ["Si", 0.744, 0.4957, 0.3556], ["Si", 0.125, 0.125, 0.3105], ["Si", 0.375, 0.375, 0.3105], ["Si", 0.125, 0.625, 0.3105], ["Si", 0.375, 0.875, 0.3105], ["Si", 0.625, 0.125, 0.3105], ["Si", 0.875, 0.375, 0.3105], ["Si", 0.625, 0.625, 0.3105], ["Si", 0.875, 0.875, 0.3105], ["Si", 0.0, 0.0, 0.2661], ["Si", 0.25, 0.25, 0.2661], ["Si", 0.0, 0.5, 0.2661], ["Si", 0.25, 0.75, 0.2661], ["Si", 0.5, 0.0, 0.2661], ["Si", 0.75, 0.25, 0.2661], ["Si", 0.5, 0.5, 0.2661], ["Si", 0.75, 0.75, 0.2661], ["Si", 0.125, 0.375, 0.2218], ["Si", 0.375, 0.125, 0.2218], ["Si", 0.125, 0.875, 0.2218], ["Si", 0.375, 0.625, 0.2218], ["Si", 0.625, 0.375, 0.2218], ["Si", 0.875, 0.125, 0.2218], ["Si", 0.625, 0.875, 0.2218], ["Si", 0.875, 0.625, 0.2218], ["Si", 0.0, 0.25, 0.1774], ["Si", 0.25, 0.0, 0.1774], ["Si", 0.0, 0.75, 0.1774], ["Si", 0.25, 0.5, 0.1774], ["Si", 0.5, 0.25, 0.1774], ["Si", 0.75, 0.0, 0.1774], ["Si", 0.5, 0.75, 0.1774], ["Si", 0.75, 0.5, 0.1774], ["Si", 0.125, 0.125, 0.1331], ["Si", 0.375, 0.375, 0.1331], ["Si", 0.125, 0.625, 0.1331], ["Si", 0.375, 0.875, 0.1331], ["Si", 0.625, 0.125, 0.1331], ["Si", 0.875, 0.375, 0.1331], ["Si", 0.625, 0.625, 0.1331], ["Si", 0.875, 0.875, 0.1331], ["Si", 0.0037, 0.995, 0.0877], ["Si", 0.2497, 0.2536, 0.0881], ["Si", 0.0053, 0.497, 0.0883], ["Si", 0.2494, 0.7518, 0.0899], ["Si", 0.5038, 0.9961, 0.0916], ["Si", 0.7518, 0.2522, 0.0869], ["Si", 0.5043, 0.4972, 0.0879], ["Si", 0.7498, 0.7472, 0.0858], ["Si", 0.1259, 0.3745, 0.0399], ["Si", 0.3886, 0.1284, 0.0502], ["Si", 0.1405, 0.8799, 0.0422], ["Si", 0.3691, 0.6207, 0.048], ["Si", 0.6361, 0.3859, 0.0404], ["Si", 0.877, 0.1193, 0.0437], ["Si", 0.6135, 0.8734, 0.0433], ["Si", 0.8886, 0.6237, 0.0431], ["Si", 0.031, 0.2111, 0.0], ["Si", 0.2644, 0.0256, 0.0003], ["Si", 0.0292, 0.7402, 0.9992], ["Si", 0.2308, 0.5292, 0.9985], ["Si", 0.5203, 0.236, 0.0041], ["Si", 0.718, 0.0242, 0.0024], ["Si", 0.4625, 0.7593, 0.0018], ["Si", 0.7951, 0.4805, 0.9943], ["O", 0.7186, 0.4927, 0.551], ["Al", 0.3173, 0.8735, 0.918], ["Ta", 0.6097, 0.645, 0.5276], ["O", 0.3143, 0.7866, 0.5782], ["O", 0.9675, 0.3983, 0.8055], ["O", 0.1696, 0.4871, 0.8681], ["O", 0.9684, 0.2437, 0.5408], ["O", 0.9945, 0.1889, 0.8667], ["O", 0.1112, 0.6207, 0.456], ["O", 0.8581, 0.6201, 0.8166], ["O", 0.7927, 0.0445, 0.607], ["O", 0.9172, 0.9335, 0.8807], ["O", 0.3315, 0.0332, 0.9498], ["O", 0.6036, 0.8982, 0.7244], ["O", 0.4903, 0.1656, 0.8819], ["O", 0.1482, 0.2003, 0.8004], ["O", 0.5943, 0.4241, 0.8243], ["O", 0.8683, 0.867, 0.4581], ["O", 0.7574, 0.339, 0.7214], ["Ta", 0.6217, 0.4113, 0.6032], ["O", 0.9698, 0.867, 0.5863], ["O", 0.1746, 0.9225, 0.6503], ["O", 0.2607, 0.7762, 0.49], ["Al", 0.3694, 0.1788, 0.9233], ["O", 0.5289, 0.5801, 0.5852], ["Ta", 0.3176, 0.5356, 0.8909], ["Ta", 0.8565, 0.3898, 0.5289], ["O", 0.5243, 0.4899, 0.7417], ["O", 0.0273, 0.6988, 0.8758], ["O", 0.3158, 0.0508, 0.8317], ["O", 0.767, 0.2948, 0.4881], ["Al", 0.5208, 0.5527, 0.7975], ["O", 0.6289, 0.2533, 0.6476], ["Al", 0.4226, 0.7451, 0.8473], ["O", 0.4458, 0.8868, 0.8808], ["O", 0.1095, 0.6912, 0.5995], ["Ta", 0.1149, 0.5198, 0.6036], ["Al", 0.3143, 0.3498, 0.5807], ["O", 0.2309, 0.1973, 0.8957], ["O", 0.4767, 0.3422, 0.583], ["Ta", 0.128, 0.124, 0.5309], ["O", 0.8446, 0.364, 0.9666], ["O", 0.1237, 0.6282, 0.986], ["O", 0.5065, 0.9649, 0.7973], ["Ta", 0.0148, 0.5559, 0.8443], ["O", 0.6239, 0.1343, 0.9885], ["Ta", 0.3829, 0.5567, 0.6934], ["O", 0.9369, 0.4702, 0.4826], ["Ta", 0.5913, 0.3494, 0.7065], ["O", 0.0318, 0.4953, 0.6571], ["O", 0.9865, 0.4699, 0.5686], ["O", 0.5494, 0.6814, 0.9679], ["Ta", 0.6369, 0.6218, 0.9215], ["O", 0.7146, 0.688, 0.4804], ["O", 0.4259, 0.9754, 0.4894], ["O", 0.0421, 0.3184, 0.7177], ["O", 0.3566, 0.8192, 0.9717], ["Ta", 0.8044, 0.8526, 0.6034], ["O", 0.3656, 0.5774, 0.8183], ["Al", 0.1799, 0.321, 0.6819], ["O", 0.4553, 0.0609, 0.6592], ["O", 0.3093, 0.804, 0.8058], ["Ta", 0.8687, 0.6806, 0.7608], ["O", 0.6392, 0.9006, 0.6344], ["Ta", 0.9479, 0.9632, 0.7728], ["Al", 0.1723, 0.0172, 0.6972], ["O", 0.1683, 0.9372, 0.8958], ["O", 0.7902, 0.8693, 0.7861], ["O", 0.7644, 0.2923, 0.5791], ["Ta", 0.9031, 0.1797, 0.5978], ["O", 0.3033, 0.5961, 0.6408], ["O", 0.7505, 0.9651, 0.9543], ["Ta", 0.8981, 0.291, 0.9071], ["O", 0.7619, 0.4709, 0.6457], ["O", 0.7179, 0.7499, 0.8901], ["O", 0.934, 0.4469, 0.8884], ["O", 0.2969, 0.5042, 0.9512], ["Al", 0.3438, 0.9512, 0.7872], ["O", 0.6124, 0.123, 0.4609], ["Al", 0.4919, 0.0229, 0.8522], ["O", 0.9859, 0.7997, 0.7468], ["Ta", 0.1488, 0.8635, 0.595], ["O", 0.2358, 0.168, 0.6865], ["O", 0.7385, 0.2512, 0.8864], ["O", 0.3059, 0.9975, 0.7337], ["O", 0.7748, 0.5896, 0.958], ["O", 0.4104, 0.388, 0.8821], ["O", 0.0656, 0.9676, 0.8144], ["Al", 0.6232, 0.8572, 0.781], ["O", 0.2925, 0.4143, 0.7052], ["Al", 0.386, 0.1196, 0.705], ["O", 0.1543, 0.1267, 0.9983], ["O", 0.8096, 0.7564, 0.6535], ["Al", 0.3569, 0.8622, 0.5231], ["O", 0.714, 0.6881, 0.7325], ["O", 0.4399, 0.272, 0.9617], ["O", 0.3619, 0.3669, 0.4603], ["Ta", 0.0062, 0.2613, 0.7761], ["O", 0.2149, 0.9685, 0.5468], ["O", 0.4931, 0.7634, 0.5263], ["Ta", 0.5777, 0.3327, 0.8751], ["O", 0.4922, 0.2241, 0.7272], ["O", 0.5552, 0.7182, 0.8044], ["O", 0.8867, 0.1326, 0.7794], ["Al", 0.3695, 0.6323, 0.5888], ["Al", 0.0374, 0.8396, 0.902], ["O", 0.5221, 0.4489, 0.6599], ["O", 0.2946, 0.7154, 0.8909], ["Ta", 0.6446, 0.7805, 0.6843], ["Ta", 0.5953, 0.0804, 0.6255], ["O", 0.0333, 0.0249, 0.7233], ["O", 0.9246, 0.2651, 0.6484], ["O", 0.1052, 0.6111, 0.7943], ["O", 0.9906, 0.812, 0.9555], ["O", 0.6266, 0.4461, 0.9172], ["O", 0.2016, 0.3606, 0.625], ["O", 0.2455, 0.2292, 0.5541], ["O", 0.6588, 0.0034, 0.8599], ["O", 0.0151, 0.0262, 0.4941], ["O", 0.7302, 0.7571, 0.5632], ["O", 0.2736, 0.507, 0.5659], ["Ta", 0.7576, 0.9166, 0.8962], ["Ta", 0.8875, 0.4215, 0.683], ["O", 0.9058, 0.5411, 0.7274], ["O", 0.523, 0.5278, 0.4914], ["O", 0.05, 0.0891, 0.5916], ["O", 0.1836, 0.1885, 0.4756], ["O", 0.3093, 0.6582, 0.7331], ["O", 0.9954, 0.204, 0.9489], ["Ta", 0.151, 0.0993, 0.8564], ["Al", 0.2536, 0.6614, 0.7862], ["O", 0.5417, 0.0831, 0.5727], ["O", 0.4984, 0.6235, 0.8817], ["O", 0.5101, 0.6875, 0.6745]]}, "structure_after_r2scan": {"lattice_angstrom": [[10.88, 0.0, 0.0], [0.0, 10.88, 0.0], [0.0, 0.0, 30.663]], "sites_fractional": [["Si", 0.9732, 0.9752, 0.4461], ["Si", 0.2677, 0.268, 0.4377], ["Si", 0.0168, 0.5249, 0.4375], ["Si", 0.221, 0.7268, 0.4443], ["Si", 0.5125, 0.0183, 0.4492], ["Si", 0.7185, 0.2233, 0.4441], ["Si", 0.4695, 0.4696, 0.445], ["Si", 0.77, 0.7727, 0.4382], ["Si", 0.1234, 0.3769, 0.3971], ["Si", 0.3795, 0.1224, 0.3994], ["Si", 0.1212, 0.8754, 0.4012], ["Si", 0.3712, 0.623, 0.4022], ["Si", 0.6181, 0.371, 0.4007], ["Si", 0.8705, 0.1222, 0.4022], ["Si", 0.6186, 0.8806, 0.4009], ["Si", 0.8732, 0.6286, 0.3956], ["Si", 0.9961, 0.2469, 0.3558], ["Si", 0.249, 0.999, 0.3561], ["Si", 0.002, 0.7532, 0.3535], ["Si", 0.2511, 0.5018, 0.3541], ["Si", 0.4994, 0.2478, 0.3539], ["Si", 0.7478, 0.9999, 0.3552], ["Si", 0.4982, 0.7484, 0.3567], ["Si", 0.7459, 0.4966, 0.3554], ["Si", 0.125, 0.125, 0.3105], ["Si", 0.375, 0.375, 0.3105], ["Si", 0.125, 0.625, 0.3105], ["Si", 0.375, 0.875, 0.3105], ["Si", 0.625, 0.125, 0.3105], ["Si", 0.875, 0.375, 0.3105], ["Si", 0.625, 0.625, 0.3105], ["Si", 0.875, 0.875, 0.3105], ["Si", 0.0, 0.0, 0.2661], ["Si", 0.25, 0.25, 0.2661], ["Si", 0.0, 0.5, 0.2661], ["Si", 0.25, 0.75, 0.2661], ["Si", 0.5, 0.0, 0.2661], ["Si", 0.75, 0.25, 0.2661], ["Si", 0.5, 0.5, 0.2661], ["Si", 0.75, 0.75, 0.2661], ["Si", 0.125, 0.375, 0.2218], ["Si", 0.375, 0.125, 0.2218], ["Si", 0.125, 0.875, 0.2218], ["Si", 0.375, 0.625, 0.2218], ["Si", 0.625, 0.375, 0.2218], ["Si", 0.875, 0.125, 0.2218], ["Si", 0.625, 0.875, 0.2218], ["Si", 0.875, 0.625, 0.2218], ["Si", 0.0, 0.25, 0.1774], ["Si", 0.25, 0.0, 0.1774], ["Si", 0.0, 0.75, 0.1774], ["Si", 0.25, 0.5, 0.1774], ["Si", 0.5, 0.25, 0.1774], ["Si", 0.75, 0.0, 0.1774], ["Si", 0.5, 0.75, 0.1774], ["Si", 0.75, 0.5, 0.1774], ["Si", 0.125, 0.125, 0.1331], ["Si", 0.375, 0.375, 0.1331], ["Si", 0.125, 0.625, 0.1331], ["Si", 0.375, 0.875, 0.1331], ["Si", 0.625, 0.125, 0.1331], ["Si", 0.875, 0.375, 0.1331], ["Si", 0.625, 0.625, 0.1331], ["Si", 0.875, 0.875, 0.1331], ["Si", 0.004, 0.9946, 0.0882], ["Si", 0.2474, 0.2548, 0.088], ["Si", 0.0042, 0.4982, 0.0879], ["Si", 0.2499, 0.7512, 0.0896], ["Si", 0.501, 0.9982, 0.0915], ["Si", 0.7518, 0.252, 0.0871], ["Si", 0.5045, 0.4973, 0.0878], ["Si", 0.7475, 0.7482, 0.0861], ["Si", 0.1217, 0.372, 0.0386], ["Si", 0.3866, 0.132, 0.05], ["Si", 0.1414, 0.8817, 0.0423], ["Si", 0.3676, 0.6174, 0.047], ["Si", 0.6368, 0.3866, 0.0401], ["Si", 0.8735, 0.1151, 0.0443], ["Si", 0.608, 0.8722, 0.0434], ["Si", 0.8876, 0.6286, 0.0435], ["Si", 0.0242, 0.2057, 0.0002], ["Si", 0.2625, 0.0295, 0.0006], ["Si", 0.0298, 0.7422, 0.0001], ["Si", 0.2264, 0.528, 0.9982], ["Si", 0.5212, 0.2374, 0.0044], ["Si", 0.7131, 0.0213, 0.0033], ["Si", 0.4543, 0.7617, 0.0018], ["Si", 0.7913, 0.4885, 0.9956], ["O", 0.7313, 0.4937, 0.5481], ["Al", 0.3143, 0.8773, 0.9182], ["Ta", 0.6187, 0.6354, 0.5269], ["O", 0.3116, 0.8004, 0.5809], ["O", 0.9831, 0.4092, 0.8023], ["O", 0.1701, 0.4981, 0.8617], ["O", 0.9807, 0.2422, 0.5398], ["O", 0.996, 0.2025, 0.8677], ["O", 0.1173, 0.6217, 0.4563], ["O", 0.8637, 0.6245, 0.8131], ["O", 0.7998, 0.0422, 0.6038], ["O", 0.916, 0.943, 0.8839], ["O", 0.3343, 0.035, 0.9505], ["O", 0.6234, 0.9013, 0.7269], ["O", 0.4846, 0.1726, 0.8817], ["O", 0.153, 0.2059, 0.8023], ["O", 0.5923, 0.4302, 0.8241], ["O", 0.8702, 0.8694, 0.4586], ["O", 0.7705, 0.3472, 0.7192], ["Ta", 0.6334, 0.4105, 0.6015], ["O", 0.9726, 0.8602, 0.5841], ["O", 0.1665, 0.9349, 0.6526], ["O", 0.2642, 0.779, 0.4902], ["Al", 0.3687, 0.1816, 0.9246], ["O", 0.5489, 0.5709, 0.5867], ["Ta", 0.315, 0.5429, 0.8898], ["Ta", 0.8698, 0.3883, 0.527], ["O", 0.53, 0.4933, 0.7411], ["O", 0.0261, 0.7056, 0.8748], ["O", 0.313, 0.055, 0.8329], ["O", 0.7771, 0.2936, 0.4873], ["Al", 0.5212, 0.5598, 0.7965], ["O", 0.6389, 0.2509, 0.6475], ["Al", 0.4184, 0.7509, 0.8455], ["O", 0.4411, 0.8901, 0.8802], ["O", 0.1187, 0.6955, 0.6045], ["Ta", 0.1354, 0.5248, 0.5999], ["Al", 0.3319, 0.3551, 0.5745], ["O", 0.2291, 0.2015, 0.898], ["O", 0.4935, 0.3381, 0.579], ["Ta", 0.1373, 0.1258, 0.528], ["O", 0.8476, 0.3788, 0.9656], ["O", 0.1207, 0.6281, 0.9861], ["O", 0.505, 0.9727, 0.798], ["Ta", 0.0093, 0.5595, 0.8453], ["O", 0.6226, 0.1337, 0.9883], ["Ta", 0.3939, 0.5654, 0.6912], ["O", 0.9461, 0.47, 0.4812], ["Ta", 0.6002, 0.3531, 0.7063], ["O", 0.0646, 0.4669, 0.6544], ["O", 0.0045, 0.4733, 0.5663], ["O", 0.5398, 0.6924, 0.9649], ["Ta", 0.6318, 0.6291, 0.9207], ["O", 0.7049, 0.7012, 0.4795], ["O", 0.4479, 0.9599, 0.4916], ["O", 0.0501, 0.3219, 0.717], ["O", 0.3454, 0.8193, 0.972], ["Ta", 0.8076, 0.8508, 0.602], ["O", 0.3629, 0.5872, 0.8147], ["Al", 0.1833, 0.3399, 0.6763], ["O", 0.4579, 0.0632, 0.66], ["O", 0.3069, 0.812, 0.8032], ["Ta", 0.9176, 0.6718, 0.7582], ["O", 0.6534, 0.9031, 0.6385], ["Ta", 0.9365, 0.9821, 0.7768], ["Al", 0.1664, 0.0366, 0.6988], ["O", 0.1667, 0.9424, 0.8969], ["O", 0.7844, 0.9068, 0.7955], ["O", 0.7789, 0.2933, 0.578], ["Ta", 0.9119, 0.1738, 0.5954], ["O", 0.3332, 0.6074, 0.6367], ["O", 0.7441, 0.9575, 0.9555], ["Ta", 0.8928, 0.2973, 0.9084], ["O", 0.782, 0.4666, 0.6416], ["O", 0.715, 0.7529, 0.8885], ["O", 0.929, 0.4563, 0.887], ["O", 0.2885, 0.5068, 0.9491], ["Al", 0.3427, 0.9619, 0.7867], ["O", 0.6191, 0.1215, 0.4623], ["Al", 0.4884, 0.0285, 0.8532], ["O", 0.9735, 0.8292, 0.7441], ["Ta", 0.1496, 0.8755, 0.5966], ["O", 0.236, 0.182, 0.6841], ["O", 0.7359, 0.259, 0.8869], ["O", 0.3035, 0.014, 0.7341], ["O", 0.7623, 0.5969, 0.9595], ["O", 0.4059, 0.395, 0.8802], ["O", 0.0571, 0.9766, 0.8177], ["Al", 0.6276, 0.8684, 0.7838], ["O", 0.3025, 0.4232, 0.7017], ["Al", 0.3843, 0.1318, 0.7033], ["O", 0.15, 0.1263, 0.9935], ["O", 0.8232, 0.7556, 0.6518], ["Al", 0.3584, 0.8618, 0.5248], ["O", 0.7534, 0.6969, 0.7352], ["O", 0.443, 0.2764, 0.9613], ["O", 0.3649, 0.3674, 0.4604], ["Ta", 0.0146, 0.2651, 0.7749], ["O", 0.2229, 0.9734, 0.5458], ["O", 0.4747, 0.7309, 0.5361], ["Ta", 0.5724, 0.3391, 0.8748], ["O", 0.4979, 0.2294, 0.7258], ["O", 0.5554, 0.7259, 0.8036], ["O", 0.8823, 0.1535, 0.7823], ["Al", 0.3904, 0.6476, 0.5824], ["Al", 0.0351, 0.8454, 0.9028], ["O", 0.5372, 0.4481, 0.659], ["O", 0.2895, 0.7209, 0.8895], ["Ta", 0.6703, 0.7799, 0.6888], ["Ta", 0.5996, 0.0778, 0.6273], ["O", 0.0346, 0.0566, 0.7292], ["O", 0.9357, 0.2543, 0.647], ["O", 0.092, 0.6354, 0.7877], ["O", 0.9907, 0.8115, 0.9558], ["O", 0.6194, 0.4525, 0.9169], ["O", 0.2322, 0.3682, 0.6201], ["O", 0.2535, 0.236, 0.5497], ["O", 0.6522, 0.0125, 0.864], ["O", 0.0216, 0.0267, 0.4929], ["O", 0.7264, 0.757, 0.5626], ["O", 0.29, 0.5174, 0.562], ["Ta", 0.7551, 0.92, 0.8966], ["Ta", 0.9025, 0.4131, 0.6797], ["O", 0.935, 0.5472, 0.7169], ["O", 0.5331, 0.5212, 0.4903], ["O", 0.0578, 0.0785, 0.5891], ["O", 0.1893, 0.1852, 0.4724], ["O", 0.3075, 0.6646, 0.7292], ["O", 0.9726, 0.1954, 0.9503], ["Ta", 0.1489, 0.1058, 0.8578], ["Al", 0.2506, 0.6704, 0.7823], ["O", 0.5465, 0.0758, 0.5746], ["O", 0.4914, 0.6268, 0.88], ["O", 0.5364, 0.6847, 0.6807]]}, "definitions": "The barrier for holes is the channel's valence edge less the insulator's, and that for electrons is the insulator's conduction edge less the channel's. By our own rule, the glass's valence edge passes over one filled level for every 20 anions, which in oxides usually puts it 0.2 to 0.7 eV under the highest, and with nitrogen can put it further. Its conduction edge passes over up to as many empty levels that are spread over fewer than ten atoms.", "run_times": ["r²SCAN and HSE06 on the channel's crystal in our DFT code (8 atoms): 26 s on 16 vCPUs (Intel Xeon).", "melt, quench and vibrations of the glass with PET-MAD, 6 runs (105 atoms): 1,544 to 1,998 s each on 4 vCPUs (AMD EPYC, Intel Xeon).", "r²SCAN relaxation of the glass in our DFT code, 6 runs (105 atoms): 143 to 488 s each on 16 vCPUs (AMD EPYC).", "levels of the glass in our DFT code, once with HSE06 and twice with dielectric-dependent PBE0, 6 runs (105 atoms): 181 to 343 s each on 16 vCPUs (AMD EPYC).", "melt and quench of the insulator on the channel with PET-MAD, 10 runs (222 atoms): 1,376 to 5,538 s each on 16 vCPUs (AMD EPYC).", "r²SCAN relaxation of the stack in our DFT code, 10 runs (222 atoms): 93 to 482 s each on 16 vCPUs (AMD EPYC, Intel Xeon)."]}